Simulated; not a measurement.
{"formula": "BaOsF6", "space_group": "R-3", "property": "Mössbauer parameters", "of": {"nucleus": "189Os"}, "method": {"name": "r²SCAN", "program": "dft", "known_error": "These runs use the DFT code's usual PAW data, as the ground state did."}, "notes": ["The parameters are for atoms at rest. Velocities are for the γ ray of 36.2 keV. The coupling is eQVzz, for the ground level's tabulated quadrupole moment Q of +860 mb (Stone, IAEA, INDC(NDS)-0833, 2021).", "The hyperfine field rests on the calculated magnetic order, leaves out its orbital and dipolar parts, which can be as large, and isn't given as a value. It has hardly been tested at this nucleus, and may be several times off.", "The isomer shift is against a source of ¹⁸⁹Ir, from the density at the nucleus by a straight line that is fitted to the measured shifts of 5 sites. So few sites, none of them in an alloy, make the known error itself unsure, and three of them are complex ions, which we calculated in salts of our own choice. We haven't compared this nucleus's calculated couplings with measured ones.", "Spin–orbit coupling is left out, which can move the gradients at and beside Os. In our tests it moved some heavy elements' by next to nothing, and Bi's in Bi₂Se₃ by over half.", "The gradients are those of the magnetic state, whose order, uneven filling of the orbitals or slight distortion can give a site a gradient or an asymmetry that the structure's symmetry forbids.", "The gradient at Os depends on how its open d shell is filled, which spin–orbit coupling, left out here, can change. In our tests on four salts of Fe with nearly degenerate d orbitals, the splittings were mostly 1.6 to 3 times too large.", "The remaining notes are on the crystal's structure and ground state.", "With spin–orbit coupling a gap in r²SCAN is usually too narrow, so it needn't be nearer the real one than the gap without.", "The magnetic orders were compared without spin–orbit coupling, which is strong on Os, and can change which is lowest.", "r²SCAN can choose the wrong magnetic order, or give one to a crystal that really has none."], "caution": "The crystal's structure or ground state is in some doubt; see the notes after the results.", "values": {"sites": {"Os": {"isomer_shift_mm_per_s": 1.49, "quadrupole_coupling_mm_per_s": -37.33, "Vzz_1e21_V_per_m2": -52.4, "asymmetry": 0, "Vzz_axis": "along c", "contact_hyperfine_field_T": null}}}, "structure": {"cell": {"a": 7.445, "c": 7.173}, "sites": [["Ba", "3a", 0, 0, 0], ["Os", "3b", 0, 0, 0.5], ["F", "18f", 0.0706, 0.2363, 0.6621]], "relaxed_in": "r²SCAN", "starting_structure": "a calculated one from the Open Quantum Materials Database"}, "ground_state": {"method": "r²SCAN", "program": "dft", "energy_above_hull_meV_per_atom": 0, "magnetic_order": "ferromagnetic", "kind_of_order_is_decided_in_this_method": false}, "notes_on_the_results": {"notes": ["At Os the calculation gives a contact hyperfine field of −83.9 T, counted as positive along the crystal's net spin moment.", "By Löwdin's projections in the DFT code, Os's d orbitals hold 5.72 electrons, and dxy + dx²−y² − (dxz + dyz)/2 − dz² is −0.67, with z along the axis of Vzz. These counts move charge from anions to cations, so they compare only between sites with like neighbours, and to about 0.03 electron. A positive imbalance makes Vzz more positive, but uneven p orbitals, which aren't counted, often outweigh it.", "The remaining notes are on the crystal's structure and ground state.", "The magnetic order is undecided, since the lowest states are too close to rank with confidence.", "Without a U, the gap in r²SCAN of a compound with moments on an open d shell can be several times too narrow.", "By the formula's charges, its Os has four 5d electrons, and in an octahedron spin–orbit coupling usually leaves such an ion with no moment (J = 0). So the real crystal may well have no moments on Os, and no order of them. In our tests K₂OsBr₆ and Ba₂YIrO₆ kept their moments even with the coupling, though both are really non-magnetic (Warzanowski et al., doi:10.1103/PhysRevB.108.125120, 2023; and Hammerath et al., arXiv:1707.06027, 2017)."]}, "run_times": {"this_property": ["r²SCAN single point with electric field gradients (8 atoms, 432 k-points, spin-polarised): 77 s on 4 vCPUs (Intel Xeon).", "r²SCAN single point (8 atoms, 432 k-points, spin-polarised): 42 s on 4 vCPUs (AMD EPYC).", "Together these used 7.9 vCPU-minutes."]}}